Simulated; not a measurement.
{"formula": "TlCu(SeO4)(OH)", "space_group": "P2_1/m", "property": "phonon spectrum", "method": {"name": "harmonic phonons by finite displacements in r²SCAN+rVV10", "program": "The DFT code for the forces and phonopy 4.13 for the interpolation, with our own scripts for the force constants and sums", "known_error": "In our tests of r²SCAN on magnetic insulators, mostly with a U, the highest optical frequency at Γ, without any longitudinal shift, was typically 1% from the measured one and at worst 35% (17 crystals), and the entropy, which lacks the spins' part, up to 22% too low (4)."}, "notes": ["The force constants are from frozen waves at 8 distinct wavevectors, on a superlattice that is at least 9 Å across.", "The LO–TO splitting is from Born charges and ε∞ found by perturbation theory with PBEsol+U, on the crystal as relaxed in PBEsol+U, with a U of 7 eV on Cu, so the longitudinal modes and the highest frequency are less sure than the rest.", "The optical frequencies at Γ are without the shift of the longitudinal modes.", "The sums over the modes are given whether or not the crystal survives to each temperature, and leave out anharmonicity, thermal expansion and the spins' part.", "An instability between the calculated wavevectors could be missed, as could a weak one to a uniform strain.", "The Debye temperature is that of a Debye spectrum with the same mean frequency, and can lie far from the usual one, which rests on the sound waves.", "The dispersion's lines are in the reciprocal axes of the conventional cell, and run from Γ up to the wave that doubles the primitive cell. A point with * is interpolated, which is least sure for the lowest branches, and can make a real mode imaginary. At ζ = 0 the longitudinal modes have their shift for that direction. On a superlattice under 10 Å across, a low mode with * can be off by half or more, as one was in our test of HfVGe.", "Wavevectors q are in the reciprocal axes of the conventional cell.", "The vibrations are calculated without spin–orbit coupling, which can shift them with such heavy atoms.", "The remaining notes are on the crystal's structure and ground state.", "Without a U, the gap in r²SCAN+rVV10 of a compound with moments on an open d shell can be several times too narrow.", "r²SCAN+rVV10 can choose the wrong magnetic order, or give one to a crystal that really has none."], "caution": "Some of these results are doubtful; see the notes after them.", "values": {"has_imaginary_modes": null, "highest_frequency_cm-1": 3649, "optical_frequencies_at_gamma_cm-1": [32, 39, 43, 45, 62, 73, 78, 78, 86, 102, 104, 115, 116, 124, 159, 162, 171, 190, 218, 243, 255, 267, 304, 325, 340, 345, 347, 348, 361, 397, 402, 423, 443, 494, 496, 519, 532, 709, 721, 735, 749, 838, 839, 843, 849, 878, 886, 919, 924, 3638, 3641], "highest_longitudinal_frequency_at_gamma_cm-1": 3646, "frequencies_at_zone_boundary_cm-1": {"q = (0, 0, 1/2)": [13, 27, 28, 31, 36, 42, 51, 66, 71, 79, 85, 86, 102, 103, 113, 121, 124, 156, 167, 171, 191, 218, 242, 260, 287, 302, 326, 338, 345, 348, 349, 362, 403, 415, 423, 445, 494, 496, 519, 544, 709, 721, 735, 787, 839, 843, 843, 849, 885, 895, 919, 924, 3638, 3641], "q = (1/2, 0, 0)": [29, 41, 43, 44, 51, 52, 61, 70, 80, 82, 86, 88, 96, 106, 113, 118, 119, 133, 160, 170, 202, 217, 232, 256, 258, 294, 298, 323, 339, 351, 379, 388, 394, 404, 418, 449, 493, 493, 522, 531, 702, 727, 751, 755, 838, 840, 842, 845, 888, 894, 913, 947, 3640, 3649], "q = (1/2, 1/2, 1/2)": [29, 29, 43, 43, 50, 50, 80, 80, 88, 88, 93, 93, 103, 103, 118, 118, 137, 137, 173, 173, 194, 194, 249, 249, 277, 277, 306, 306, 348, 348, 388, 388, 392, 392, 455, 455, 467, 467, 538, 538, 705, 705, 748, 748, 840, 840, 867, 867, 878, 878, 927, 927, 3642, 3642], "q = (0, 1/2, 1/2)": [30, 30, 36, 36, 62, 62, 67, 67, 75, 75, 99, 99, 104, 104, 119, 119, 143, 143, 173, 173, 207, 207, 240, 240, 290, 290, 330, 330, 355, 355, 358, 358, 390, 390, 460, 460, 474, 474, 540, 540, 720, 720, 726, 726, 836, 836, 869, 869, 894, 894, 922, 922, 3639, 3639], "q = (0, 1/2, 0)": [31, 31, 42, 42, 47, 47, 70, 70, 77, 77, 98, 98, 108, 108, 114, 114, 145, 145, 172, 172, 208, 208, 239, 239, 289, 289, 331, 331, 354, 354, 357, 357, 391, 391, 458, 458, 474, 474, 539, 539, 719, 719, 726, 726, 836, 836, 869, 869, 894, 894, 923, 923, 3639, 3639], "q = (1/2, 0, 1/2)": [31, 40, 44, 46, 48, 55, 60, 67, 82, 83, 83, 88, 93, 106, 108, 118, 122, 132, 161, 172, 205, 218, 231, 252, 258, 293, 295, 327, 339, 351, 382, 392, 395, 402, 418, 443, 493, 493, 522, 534, 703, 726, 751, 756, 838, 841, 842, 845, 889, 892, 914, 947, 3640, 3649], "q = (1/2, 1/2, 0)": [32, 32, 44, 44, 50, 50, 79, 79, 91, 91, 96, 96, 103, 103, 116, 116, 138, 138, 173, 173, 193, 193, 247, 247, 280, 280, 304, 304, 348, 348, 387, 387, 391, 391, 455, 455, 467, 467, 538, 538, 705, 705, 748, 748, 840, 840, 868, 868, 877, 877, 928, 928, 3642, 3642]}, "dispersion_cm-1": {"(ζ, 0, 0)": {"ζ = 0": [0, 0, 0, 32, 39, 43, 53, 62, 73, 78, 78, 86, 101, 104, 116, 124, 138, 159, 162, 171, 190, 222, 243, 255, 269, 308, 325, 345, 347, 348, 349, 383, 398, 402, 423, 443, 494, 496, 519, 532, 709, 734, 735, 758, 838, 843, 845, 849, 886, 900, 919, 924, 3641, 3646], "ζ = 1/4*": [26, 30, 38, 44, 45, 46, 58, 69, 73, 76, 77, 91, 92, 115, 116, 118, 125, 141, 165, 172, 202, 213, 239, 247, 271, 298, 311, 334, 342, 349, 373, 382, 391, 410, 420, 445, 493, 495, 521, 532, 705, 729, 744, 757, 840, 840, 845, 846, 885, 898, 914, 938, 3640, 3648], "ζ = 1/2": [29, 41, 43, 44, 51, 52, 61, 70, 80, 82, 86, 88, 96, 106, 113, 118, 119, 133, 160, 170, 202, 217, 232, 256, 258, 294, 298, 323, 339, 351, 379, 388, 394, 404, 418, 449, 493, 493, 522, 531, 702, 727, 751, 755, 838, 840, 842, 845, 888, 894, 913, 947, 3640, 3649]}, "(0, ζ, 0)": {"ζ = 0": [0, 0, 0, 32, 43, 45, 52, 62, 73, 78, 86, 92, 104, 108, 115, 116, 133, 159, 162, 172, 190, 219, 244, 255, 267, 304, 325, 340, 345, 348, 352, 361, 397, 402, 423, 443, 496, 502, 532, 533, 709, 721, 735, 749, 838, 839, 843, 878, 886, 901, 921, 924, 3638, 3641], "ζ = 1/4*": [22, 24, 31, 38, 42, 51, 57, 73, 75, 85, 89, 95, 107, 107, 113, 116, 138, 146, 153, 191, 195, 210, 239, 257, 268, 301, 327, 337, 350, 351, 355, 357, 393, 398, 438, 447, 486, 493, 536, 537, 711, 721, 732, 737, 837, 837, 857, 879, 882, 900, 922, 924, 3638, 3640], "ζ = 1/2": [31, 31, 42, 42, 47, 47, 70, 70, 77, 77, 98, 98, 108, 108, 114, 114, 145, 145, 172, 172, 208, 208, 239, 239, 289, 289, 331, 331, 354, 354, 357, 357, 391, 391, 458, 458, 474, 474, 539, 539, 719, 719, 726, 726, 836, 836, 869, 869, 894, 894, 923, 923, 3639, 3639]}, "(0, 0, ζ)": {"ζ = 0": [0, 0, 0, 32, 39, 43, 46, 62, 73, 78, 86, 101, 104, 104, 115, 116, 124, 160, 162, 171, 190, 219, 243, 255, 287, 306, 325, 341, 345, 347, 348, 361, 402, 416, 423, 443, 494, 496, 519, 544, 709, 721, 735, 786, 838, 842, 843, 849, 886, 893, 919, 924, 3638, 3641], "ζ = 1/4*": [8, 17, 26, 32, 33, 43, 48, 63, 72, 78, 85, 96, 102, 104, 114, 118, 124, 157, 165, 171, 190, 218, 242, 257, 287, 304, 326, 339, 345, 348, 349, 362, 403, 416, 423, 444, 494, 496, 519, 544, 709, 721, 735, 787, 838, 843, 843, 849, 885, 894, 919, 924, 3638, 3641], "ζ = 1/2": [13, 27, 28, 31, 36, 42, 51, 66, 71, 79, 85, 86, 102, 103, 113, 121, 124, 156, 167, 171, 191, 218, 242, 260, 287, 302, 326, 338, 345, 348, 349, 362, 403, 415, 423, 445, 494, 496, 519, 544, 709, 721, 735, 787, 839, 843, 843, 849, 885, 895, 919, 924, 3638, 3641]}}, "density_of_states": {"bin_width_cm-1": 200, "percent_of_modes": [38, 24, 12, 7, 15, 0, 0, 0, 0, 0, 0, 0, 0, 0, 0, 0, 0, 0, 4]}, "mean_frequency_cm-1": 486, "mean_frequency_by_element_cm-1": {"Tl": 46, "Cu": 198, "H": 1668, "Se": 323, "O": 428}, "debye_temperature_of_the_mean_frequency_K": 933, "widest_gap_cm-1": 2691, "branch_groups": [{"branches": 22, "range_cm-1": [0, 222], "kinetic_energy_percent": {"O": 39, "Tl": 27, "Cu": 19, "Se": 15}}, {"branches": 14, "range_cm-1": [231, 460], "kinetic_energy_percent": {"O": 79, "Se": 10}}, {"branches": 2, "range_cm-1": [467, 502], "kinetic_energy_percent": {"O": 88}}, {"branches": 2, "range_cm-1": [519, 544], "kinetic_energy_percent": {"O": 69, "Cu": 26}}, {"branches": 4, "range_cm-1": [701, 789], "kinetic_energy_percent": {"O": 49, "H": 45}}, {"branches": 8, "range_cm-1": [836, 947], "kinetic_energy_percent": {"O": 65, "H": 23, "Se": 12}}, {"branches": 2, "range_cm-1": [3638, 3649], "kinetic_energy_percent": {"H": 94}}], "zero_point_energy_meV_per_atom": 90.4, "vibrational_free_energy_meV_per_atom": {"50 K": 90, "100 K": 86, "200 K": 72, "298 K": 50, "600 K": -51, "1000 K": -237}, "vibrational_entropy_J_per_K_mol_atoms": {"50 K": 4.2, "100 K": 9.5, "200 K": 18.0, "298 K": 24.6, "600 K": 38.6, "1000 K": 50.2}, "isochoric_heat_capacity_J_per_K_mol_atoms": {"50 K": 5.8, "100 K": 9.8, "200 K": 14.8, "298 K": 17.9, "600 K": 21.9, "1000 K": 23.3}, "isochoric_specific_heat_at_298_K_J_per_g_K": 0.377, "mean_on_site_force_constant_N_per_m": {"Tl": 34, "Cu": 220, "H": 272, "Se": 883, "O": 277}, "rms_displacement_along_one_axis_at_298_K_Å": null, "rms_displacement_along_one_axis_at_0_K_Å": null, "rms_displacement_by_axis_at_298_K_Å": null}, "structure": {"cell": {"a": 4.52, "b": 5.901, "c": 8.959, "beta": 94.15}, "sites": [["Tl", "2e", 0.1106, 0.25, 0.3896], ["Cu", "2a", 0, 0, 0], ["H", "2e", 0.4079, 0.25, 0.1014], ["Se", "2e", 0.4857, 0.25, 0.7683], ["O", "2e", 0.1927, 0.25, 0.1013], ["O", "2e", 0.6719, 0.25, 0.6186], ["O", "2e", 0.7272, 0.25, 0.9244], ["O", "4f", 0.2887, 0.0183, 0.7816]], "relaxed_in": "r²SCAN+rVV10", "starting_structure": "a measured one from the Crystallography Open Database"}, "ground_state": {"method": "r²SCAN+rVV10", "program": "dft", "energy_above_hull_meV_per_atom": 0, "magnetic_order": "antiferromagnetic"}, "notes_on_the_results": {"notes": ["The zone's boundary is listed only where a wave doubles the cell. The softest mode there has 29% of its kinetic energy on O, 28% on Se, 22% on Tl and 21% on Cu, and moves the atoms mostly along b. O moves furthest.", "A mode at Γ or on the zone's boundary is too soft, beside the calculation's noise, to be sure of its frequency or that it's real, so the displacements are unsettled and may be far off, and the sums at 50 to 200 K are less sure than the rest.", "The forces are those of its calculated antiferromagnetic order at 0 K."]}, "run_times": {"this_property": ["r²SCAN+rVV10 single point, 147 runs (spin-polarised): from 23 s (36 atoms, 64 k-points) to 2.9 min (72 atoms, 32 k-points) on 16 vCPUs, summing to 2.5 h.", "PBEsol+U single point, 2 runs (36 atoms, 24 k-points, spin-polarised): 29 s each on 4 vCPUs (AMD EPYC).", "PBEsol+U search for the lowest filling of the orbitals (36 atoms, 8 k-points, spin-polarised, light settings): 33 s on 4 vCPUs (AMD EPYC).", "PBEsol+U relaxation, 2 runs (36 atoms, spin-polarised): 22 s (72 k-points, 2 steps) and 41 s (24 k-points, 12 steps) on 16 vCPUs (AMD EPYC).", "PBEsol+U single point with band energies, 2 runs (36 atoms, 72 k-points, spin-polarised): 36 s (bands at 50 k-points) and 57 s (bands at 73 k-points) on 16 vCPUs (AMD EPYC).", "PBEsol+U DFPT permittivity and Born charges with their ground state (36 atoms, 32 k-points, further k-points of its own for the field's response, spin-polarised): 74 s on 16 vCPUs (AMD EPYC).", "phonopy, phonon spectrum and thermal properties from given force constants (18 atoms): 5 s on 4 vCPUs (AMD EPYC).", "phonopy, phonon density of states from given force constants (18 atoms): 3 s on 4 vCPUs (AMD EPYC).", "phonopy, phonon dispersion from given force constants (18 atoms): 2 s on 4 vCPUs (AMD EPYC).", "Together these used 42 vCPU-hours."]}}